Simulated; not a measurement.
{"formula": "Sc6SiP2Se3", "space_group": "C2/m", "property": "orbital make-up of the electronic states", "method": {"name": "r²SCAN, with Löwdin's projections of the states", "program": "our DFT code", "known_error": "In our tests on 61 crystals, our DFT code and VASP agreed within 0.05 eV on a centre and 1 point on a share nine times in ten, but another choice of orbitals often changes a share by 10 to 60% of itself, and typically moves a centre by 0.1 eV, or by 0.3 for an early metal's d and 0.7 for a metal's p."}, "notes": ["Our DFT code projects the states on free atoms' orbitals, made orthogonal by Löwdin's method, and our own script averages over energy, so counts and shares are approximate.", "A shell's centre is the mean energy of the middle 80% of its filled states, over all its element's atoms, and its marks are the means around their 10% and 90% points. Its count includes its share of the bonds, so a formally empty shell has one too.", "Energies are from the Fermi level, and states are counted down to −17 eV. A shell may have gaps between its marks, so its centre is a mean and needn't be a level. Weight in a distant band can pull a mark far out, and the centre too.", "Densities of states are of both spins, and are converged to about 5%, except beside narrow peaks and in dips. Those at the Fermi level are averaged over about 0.1 eV, so beside a steep edge they take in its tail.", "The rest of the states lies in shells that aren't named, such as most elements' outer s, or in no orbital, as between the atoms. Most metals' empty p shells aren't projected on, so their neighbours' counts and shares take in part of that weight.", "The d shell of Sc is wide enough to take in part of the neighbours' states, so its weight in the filled states and at the Fermi level can be too high.", "These states are calculated without spin–orbit coupling, which would split Se 4p."], "values": {"filled_shells": {"Sc 3d": {"electrons_per_atom": 1.8, "centre_eV": -3.12, "lower_mark_eV": null, "upper_mark_eV": -0.5}, "Si 3p": {"electrons_per_atom": 3.4, "centre_eV": -2.09, "lower_mark_eV": -4.4, "upper_mark_eV": -1.2}, "P 3p": {"electrons_per_atom": 4.1, "centre_eV": -3.48, "lower_mark_eV": -5.2, "upper_mark_eV": -2.4}, "Se 4p": {"electrons_per_atom": 4.8, "centre_eV": -4.59, "lower_mark_eV": -5.9, "upper_mark_eV": -3.1}}, "states_at_the_fermi_level_per_eV_per_atom": 0.33, "mean_states_per_eV_per_atom_in_ranges_from_the_fermi_level": {"−1.5 to 0 eV": 0.18, "−0.3 to 0 eV": 0.27, "0 to 0.3 eV": 0.37, "0 to 1.5 eV": 0.65}, "shares_at_the_fermi_level_percent": {"Sc 3d": 84, "Se 4p": 5, "P 3p": 3, "Si 3p": 3, "the rest": 6}, "states_at_the_fermi_level_per_eV_per_atom_of_its_element": {"Sc 3d": 0.56, "Si 3p": 0.1, "P 3p": 0.052, "Se 4p": 0.064}}, "structure": {"cell": {"a": 16.773, "b": 3.811, "c": 7.715, "beta": 104.1}, "sites": [["Sc", "4i", 0.1625, 0, 0.0954], ["Sc", "4i", 0.1721, 0, 0.571], ["Sc", "4i", 0.4959, 0, 0.7585], ["Si", "2a", 0, 0, 0], ["P", "4i", 0.3329, 0, 0.6656], ["Se", "2c", 0, 0, 0.5], ["Se", "4i", 0.3326, 0, 0.1679]], "relaxed_in": "r²SCAN", "starting_structure": "a calculated one from the Alexandria database"}, "ground_state": {"method": "r²SCAN", "program": "our DFT code", "energy_above_hull_meV_per_atom": 18, "magnetic_order": "none"}, "notes_on_the_results": {"notes": ["Part of Sc 3d lies far down, among the s bands, which pull its lower mark down to −7.8 eV, so that isn't given as a value.", "Within 1.5 eV of the Fermi level the density of states, per eV and atom and averaged over about 0.1 eV, is highest (1.30) at the upper end of that range. Within 1.5 eV of the Fermi level it is lowest (0.11) at −0.80 eV."]}, "run_times": {"this_property": ["Our DFT code, r²SCAN single point with density of states (12 atoms, 500 k-points, 2,916-point k-mesh for the density of states): 86 s on 16 vCPUs (AMD EPYC)."]}}